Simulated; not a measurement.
{"formula": "AgPF6", "space_group": "R-3m", "property": "band gap", "method": {"name": "HSE06, without phonons or spin–orbit coupling, but for the values that name the coupling", "program": "dft"}, "notes": ["The change that spin–orbit coupling makes to the gap is from HSE06 made self-consistent with it.", "Coordinates of k are in the reciprocal axes of the conventional cell."], "caution": "The crystal's structure or ground state is in some doubt; see the notes after the results.", "values": {"band_gap_eV": 5.8, "gap_type": "indirect", "valence_top_at": "zone-boundary point k = (0.5, 0, 0.5)", "conduction_bottom_at": "Γ", "least_direct_gap_eV": 5.84, "least_direct_gap_at": "Γ", "band_gap_with_spin_orbit_eV": 5.62, "gap_type_with_spin_orbit": "indirect, but nearly direct", "least_direct_gap_with_spin_orbit_eV": 5.64}, "structure": {"cell": {"a": 6.956, "c": 6.546}, "sites": [["Ag", "3a", 0, 0, 0], ["P", "3b", 0, 0, 0.5], ["F", "18h", 0.1091, 0.8909, 0.6439]], "relaxed_in": "r²SCAN+rVV10", "starting_structure": "a calculated one from the Alexandria database"}, "ground_state": {"method": "r²SCAN+rVV10", "program": "dft", "energy_above_hull_meV_per_atom": 0, "band_gap_eV": 4.09, "magnetic_order": "none"}, "notes_on_the_results": {"notes": ["The remaining notes are on the crystal's structure and ground state.", "The crystal's relaxation began in space group C2/m with 8 atoms in the primitive cell, and ended within 0.03 Å of the higher symmetry of space group R-3m.", "The crystal's strongest bonds, judged by their lengths, formed layers before its relaxation, and now form a three-dimensional network."], "on_the_method": {"known_error": "In our tests on ten ionic halides to which it gave 4 to 6 eV, HSE06 was 1.1 to 2.6 eV narrower than the measured band gap."}}, "run_times": {"this_property": ["HSE06 single point with band energies (8 atoms, 60 k-points, bands at 5 k-points): 7 s on 16 vCPUs (AMD EPYC).", "r²SCAN+SOC single point with band energies (8 atoms, 75 k-points, with a search for the band edges over many further k-points): 5 s on 16 vCPUs (AMD EPYC).", "HSE06+SOC single point with band energies (8 atoms, 60 k-points, bands at 1 k-point): 37 s on 16 vCPUs (AMD EPYC).", "r²SCAN single point, 2 runs (8 atoms): 5 s (96 k-points) and 8 s (378 k-points) on 4 vCPUs (AMD EPYC).", "r²SCAN single point with band energies, 2 runs (8 atoms, 96 k-points): 7 s (bands at 32 k-points) and 9 s (bands at 188 k-points) on 4 vCPUs (AMD EPYC).", "Together these used 15 vCPU-minutes."]}}